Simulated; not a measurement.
{"formula": "Ca2TeS", "space_group": "R-3m", "property": "spin–orbit splittings at the band edges", "method": {"name": "r²SCAN with spin–orbit coupling", "program": "dft", "known_error": "In our tests on 11 semiconductors with no atom heavier than tellurium, r²SCAN's split-off energies were typically 5% under the measured ones (in Carrier and Wei, arXiv:cond-mat/0403409), while its gaps are usually too narrow, and its spin splittings have had only one test against measurement (Sakano et al., arXiv:1205.3005)."}, "notes": ["The bands, and so the gap, were made self-consistent with spin–orbit coupling, with no atom moved.", "The crystal has an inversion, which with time reversal keeps every level twofold, so no band's spins are split.", "Coordinates of k are in the reciprocal axes of the conventional cell.", "The remaining notes are on the crystal's structure and ground state.", "The gap in r²SCAN+rVV10 is typically 20 to 30% too narrow, by our tests.", "With spin–orbit coupling a gap in r²SCAN+rVV10 is usually too narrow, so it needn't be nearer the real one than the gap without."], "caution": "Some of these results are doubtful; see the notes after them.", "structure": {"cell": {"a": 4.237, "c": 20.943}, "sites": [["Ca", "6c", 0, 0, 0.2416], ["Te", "3a", 0, 0, 0], ["S", "3b", 0, 0, 0.5]], "relaxed_in": "r²SCAN+rVV10", "starting_structure": "a calculated one from the Alexandria database"}, "values": {"r²SCAN_gap_without_the_coupling_eV": 1.72, "r²SCAN_gap_with_the_coupling_eV": 1.47, "valence_top_at": "Γ", "conduction_bottom_at": "zone-boundary point k = (0, 0.5, 1)", "valence_spin_splitting_meV": 0, "valence_spin_splitting_coefficient_α_eV_Å": 0, "conduction_spin_splitting_meV": 0, "conduction_spin_splitting_coefficient_α_eV_Å": 0}, "ground_state": {"method": "r²SCAN+rVV10", "program": "dft", "energy_above_hull_meV_per_atom": 52, "magnetic_order": "none"}, "notes_on_the_results": {"notes": ["Without the coupling, the valence edge at Γ has three levels within 667 meV. With it, the second pair of levels there lies 371 meV lower than the first, and the third 1.07 eV lower. The closest fit to one threefold level has a split-off energy of 657 meV. That doesn't count as a value, since levels so far apart may be unrelated, and fit by chance.", "Without the coupling, the conduction edge isn't a threefold level that lies clear of the other bands, so it gets no split-off energy."]}, "run_times": {"this_property": ["r²SCAN single point, 2 runs (4 atoms): 6 s (108 k-points) and 7 s (392 k-points) on 4 vCPUs (AMD EPYC).", "r²SCAN single point with band energies, 2 runs (4 atoms, 108 k-points): 5 s (bands at 8 k-points) and 8 s (bands at 68 k-points) on 4 vCPUs (AMD EPYC).", "r²SCAN+SOC single point with band energies (4 atoms, 108 k-points, with a search for the band edges over many further k-points): 7 s on 16 vCPUs (AMD EPYC).", "Together these used 3.6 vCPU-minutes."]}}